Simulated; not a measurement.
{"formula": "Fe2Si3", "space_group": "P-3m1", "property": "relaxed structure and formation energy", "method": {"name": "r²SCAN", "program": "dft", "known_error": "On alloys and other crystals with few anions or none in our tests, it missed measured formation enthalpies by 0.05 eV per atom and volumes by 1.5% on average. Its competing phases and elements may have used any of our builds. Put on one zero, their energies agreed within 0.13 meV per atom in nine of ten, but about one magnetic run in fifty ended in another state."}, "notes": ["A learned potential took the relaxation's first steps, and DFT finished it. No distortion of lower symmetry was looked for, except any that an order of spins or orbitals brings, so the crystal may be unstable against one.", "The hull is built from a list of measured and predicted phases of these elements, in the same method. Most of those were relaxed by a learned potential and then loosely by DFT, which in a few left the potential's cell as it was.", "In our tests the cohesive energies of 22 transition metals missed by 0.4 eV per atom on average, and a compound carries its elements' errors in proportion.", "The states at the Fermi level are averaged over about 0.1 eV.", "A label such as Si1 counts that element's sites, in the structure's order.", "The formation energy is relative to ferromagnetic bcc Fe and diamond Si.", "r²SCAN puts the magnetic metals Cr, Fe and Co too low in energy beside many of their compounds, so one that has been made can seem unstable, most of all where that element is among its competing phases. In our tests, the formation energies of CoSb, Co₂P, Zr₂Co, HfCo₂, FeGe, FeSi and Cr₃Si lay about 0.1 to 0.2 eV per atom above measured ones, but those of Pt's alloys with Cr or Fe (CrPt₃, FePt, FePt₃ and Fe₃Pt) lay about as far below."], "structure": {"cell": {"a": 3.807, "c": 4.634}, "sites": [["Fe", "2d", "1/3", "2/3", 0.1513], ["Si", "1a", 0, 0, 0], ["Si", "2d", "1/3", "2/3", 0.6417]], "relaxed_in": "r²SCAN", "before_relaxation": {"source": "a calculated one from the Alexandria database", "space_group": "P-3m1", "cell": {"a": 3.842, "c": 4.675}, "sites": [["Fe", "2d", "1/3", "2/3", 0.1513], ["Si", "1a", 0, 0, 0], ["Si", "2d", "1/3", "2/3", 0.6413]]}}, "values": {"formation_energy_eV_per_atom": -0.173, "energy_above_hull_meV_per_atom": 107, "cohesive_energy_eV_per_atom": 4.84, "band_gap_eV": 0.0, "states_at_fermi_level_per_eV_per_atom": 0.62, "unenhanced_sommerfeld_coefficient_mJ_per_K2_per_mol_of_atoms": 1.45, "density_g_per_cm3": 5.59, "volume_Å3_per_atom": 11.63, "magnetic_order": "none", "dimensions_of_bonding": 3, "is_polar": false, "nearest_neighbours_Å": {"Fe–Si": 2.27}, "neighbours": {"Fe": "8 Si at 2.27 to 2.40 Å and 3 Fe at 2.61 Å", "Si1": "6 Fe at 2.31 Å and 6 Si at 2.75 Å", "Si2": "5 Fe (1 at 2.27, 1 at 2.36 and 3 at 2.40 Å) and 6 Si (3 at 2.56 and 3 at 2.75 Å)"}, "lowest_mixture_of_other_formulas": [{"formula": "FeSi2", "space_group": "Cmce", "share_of_atoms": 0.6, "formation_energy_eV_per_atom": -0.284, "structure_is_from": "the Materials Project"}, {"formula": "FeSi", "space_group": "P2_13", "share_of_atoms": 0.4, "formation_energy_eV_per_atom": -0.276, "structure_is_from": "the Materials Project"}], "energy_above_that_mixture_meV_per_atom": 107}, "notes_on_the_results": {"notes": ["Another structure of this formula, one built by analogy with a form of Ru₂Si₃, in space group Pbcn, lies 27 meV per atom below the crystal. That structure has a formation energy of −0.200 eV per atom and 11.7 Å³ per atom, and is listed with 40 atoms in its primitive cell. On its own mesh of k-points, that structure's gap is 0.6 eV in r²SCAN (a full calculation, which looks between those k-points, may find it up to 1 eV narrower, or closed).", "No lower state came from starting with parallel or opposed spins. The first, coarse run had moments, which died in the relaxation."]}, "run_times": {"relaxation_and_ground_state": ["The learned potential PET-OMat, first guess at the structure, which DFT may not use (5 atoms): 9 s on 4 vCPUs (AMD EPYC).", "r²SCAN single point, 13 runs: from 4 s (5 atoms, 900 k-points, light settings) to 20 s (5 atoms, 800 k-points, spin-polarised, light settings) on 4 vCPUs, summing to 2.1 min.", "r²SCAN single point, 6 runs (spin-polarised, light settings): from 4 s (10 atoms, 400 k-points) to 9 s (10 atoms, 450 k-points) on 16 vCPUs, summing to 35 s.", "r²SCAN relaxation, 6 runs (5 atoms, 800 k-points, spin-polarised): from 13 s (7 steps) to 37 s (8 steps) on 4 vCPUs, summing to 2.5 min.", "r²SCAN single point with band energies (5 atoms, 900 k-points, bands at 394 k-points): 5 s on 16 vCPUs (AMD EPYC).", "Together these used 30 vCPU-minutes."]}}